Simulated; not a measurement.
{"formula": "Ni2GeF8", "space_group": "C2/m", "property": "band gap", "method": {"name": "HSE06, without phonons or spin–orbit coupling", "program": "dft", "known_error": "In our tests on 44 magnetic insulators of 3d metals, HSE06 missed the measured gap, mostly an edge of absorption, by 0.7 eV on average, and was usually too wide."}, "notes": ["Whether the gap is direct is judged in the zone of the magnetic cell, which is twice as large as the crystal's primitive cell and folds its bands.", "Excitations within a partly filled d shell can absorb light far below this gap.", "The remaining notes are on the crystal's structure and ground state.", "r²SCAN+U can choose the wrong magnetic order, or give one to a crystal that really has none."], "structure": {"cell": {"a": 8.889, "b": 6.568, "c": 4.193, "beta": 89.7}, "sites": [["Ni", "4i", 0.3803, 0, 0.2429], ["Ge", "2a", 0, 0, 0], ["F", "4i", 0.1585, 0, 0.2634], ["F", "4i", 0.3976, 0, 0.7434], ["F", "8j", 0.0971, 0.1942, 0.7741]], "relaxed_in": "r²SCAN+U (U = 2.4 eV on Ni)", "starting_structure": "a calculated one from the Alexandria database"}, "values": {"band_gap_eV": 6.04, "gap_type": "indirect", "least_direct_gap_eV": 6.11, "sizes_of_the_largest_moments_within_atomic_spheres_μB": {"Ni": 1.76}}, "ground_state": {"method": "r²SCAN+U", "program": "dft", "energy_above_hull_meV_per_atom": 74, "band_gap_eV": 4.93, "magnetic_order": "antiferromagnetic"}, "run_times": {"this_property": ["HSE06 single point with band energies (22 atoms, 24 k-points, bands at 5 k-points, spin-polarised): 50 s on 16 vCPUs (AMD EPYC)."]}}